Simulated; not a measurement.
{"formula": "RbBa2SbO5", "space_group": "Immm", "property": "Mössbauer parameters", "of": {"nucleus": "121Sb"}, "method": {"name": "r²SCAN", "program": "dft", "known_error": "In our tests its isomer shifts missed 16 measured ones by 0.5 mm/s on average, and its quadrupole couplings missed 83 measured ones of various elements, three of them Sb's, by 10% in the median."}, "notes": ["The parameters are for atoms at rest. Velocities are for the γ ray of 37.13 keV. The coupling is eQVzz, for the ground level's tabulated quadrupole moment Q of −543 mb (Stone, IAEA, INDC(NDS)-0833, 2021).", "The isomer shift is against InSb, from the density at the nucleus by a straight line that is fitted to the measured shifts of 16 sites. In our tests that line put InSb itself at +0.47 mm/s, and not at zero. How well it ranks similar crystals hasn't been tested.", "Spin–orbit coupling is left out, which can move the gradients at and beside Sb. In our tests it moved some heavy elements' by next to nothing, and Bi's in Bi₂Se₃ by over half.", "The remaining notes are on the crystal's structure and ground state.", "The gap in r²SCAN is typically 20 to 30% too narrow, by our tests."], "structure": {"cell": {"a": 4.12, "b": 6.511, "c": 11.958}, "sites": [["Rb", "2a", 0, 0, 0], ["Ba", "4j", 0.5, 0, 0.2733], ["Sb", "2c", 0.5, 0.5, 0], ["O", "2d", 0.5, 0, 0.5], ["O", "8l", 0, 0.2098, 0.3778]], "relaxed_in": "r²SCAN", "starting_structure": "a guess, made by putting other elements into another crystal's structure, and relaxing or resizing it with learned potentials"}, "values": {"sites": {"Sb": {"isomer_shift_mm_per_s": 7.36, "quadrupole_coupling_mm_per_s": -7.66, "Vzz_1e21_V_per_m2": 17.5, "asymmetry": 0.29, "Vzz_axis": "along a (towards a neighbouring O)"}}}, "ground_state": {"method": "r²SCAN", "program": "dft", "energy_above_hull_meV_per_atom": 0, "magnetic_order": "none"}, "notes_on_the_results": {"notes": ["By Löwdin's projections, Sb's valence shell holds 0.99 s and 1.81 p electrons, of which the p orbital along the axis of Vzz holds 0.58 electrons, and the two across it 0.61 each on average. These counts move charge from anions to cations, so they compare only between sites with like neighbours, and to about 0.03 electron. In our tests an imbalance of under 0.2 electron followed the gradient poorly. In a few test crystals an s electron was worth about −19 mm/s of shift, and a p electron +1."]}, "run_times": {"this_property": ["r²SCAN single point with electric field gradients (9 atoms, 240 k-points): 9 s on 4 vCPUs (AMD EPYC).", "r²SCAN single point (9 atoms, 240 k-points): 12 s on 4 vCPUs (AMD EPYC).", "Together these used 84 vCPU-seconds."]}}